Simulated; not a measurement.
{"material": "amorphous Ge₄₅Sb₂₅Te₃₀", "family": "infrared chalcogenide glasses", "design": {"base": "Ge", "second": "Te", "second_percent": 30, "third": "Sb", "third_percent": 25, "fourth": null, "fourth_percent": 0}, "nominal_atomic_percent": {"Ge": 45.0, "Sb": 25.0, "Te": 30.0}, "method": "A learned potential (a NEP) cooled 6 melts of about 100 atoms (starting temperature 1200 K) at 0.7 K/ps, under 0.3 GPa, and another, PET-MAD, annealed them. r²SCAN+rVV10 then relaxed each glass's atoms and volume at 0 K. The melts were cooled under a load, which was chosen to bring six trial glasses near their measured densities. So fast a quench leaves more disorder than a real glass has, and the composition may really crystallise or unmix. The cells were relaxed in r²SCAN+rVV10 at one k-point, without spin, first by VASP and then more tightly by our DFT code, which moved a cell's atoms by up to 0.16 Å. The density, the neighbours, the spectrum and HSE06's levels are our DFT code's, of the cells as it left them. The moduli, the formation energy and any dielectric constant are VASP's, of the cells as VASP had left them. A cell counts as relaxed if no force is over 0.15 eV/Å. A learned potential proposes how the ions follow a strain or a field, and directions in which it slides are pinned. That can leave one cell's modulus a fifth too high. The moduli are Voigt's averages, an upper bound. Neighbours are counted within 0.4 Å of the sum of their covalent radii but not across four-membered rings, and their means are over the atoms. The mean bond length averages each kind of bond's median. The formation energy is from the elements' crystals and molecules, whose runs had their own cutoff and k-meshes, with no correction. The electrons' responses are plain r²SCAN's. The spectrum is our DFT code's, of independent electrons on a 2×2×2 mesh, with the empty bands raised by HSE06's shift. Tauc's line is fitted where α is 100,000 to 400,000 per cm. The index is at 1550 nm, from that spectrum alone. The index leaves out the defects' absorption, below the Tauc gap or under 0.25 eV in r²SCAN. A nearly gapless cell's index can be a fifth from the others'. In plain r²SCAN the mean gap of the cells is 0.35 eV at Γ, but 0.13 eV on the spectrum's mesh, so a gap at Γ can overstate a cell's band gap.", "check_against_measurements": {"summary": "Against measurements on chalcogenide films and glasses, this method's mean error, and its root-mean-square error in a change, were: density 3% low and 4% (32 cases, and 1 with no value); Young's modulus 14% low and 20% (32 cases); index 7% high and 11% (18 cases); dielectric constant κ 4% high and 24% (8 cases, and 2 with no value); Tauc gap 22% low and 29% (27 cases). Over amorphous materials of all sorts, they were 1% high and 2% for 50 bond lengths, and 1% high and 13% for 53 coordination numbers. Between like materials the Tauc gap did no better than predicting no change. There were too few cases to judge dielectric constant κ. No formation energy or thermal conductivity was compared. The check didn't have our DFT code's relaxation, spectra and levels, so the errors with those are untested.", "properties": {"density": {"bar": "met", "least_change_taken_as_resolved": "10%"}, "Young's modulus": {"bar": "missed, with an error in a change of 20%, against a bar of 13% and 44% for predicting no change", "least_change_taken_as_resolved": "22%"}, "refractive index": {"bar": "missed, with an error in a change of 11%, against a bar of 3.5% and 22% for predicting no change", "least_change_taken_as_resolved": "13%"}, "mean bond length": {"bar": "missed, with an error in a change of 2.7% among films, against a bar of 2% and 22% for predicting no change", "least_change_taken_as_resolved": "4%"}, "mean coordination number": {"bar": "missed, with an error in a change of 13% (15% among films), against a bar of 10% and 69% for predicting no change", "least_change_taken_as_resolved": "17%"}}, "failed": {"Tauc gap, between like materials": "an error in a change of 29%, against a bar of 9% and 24% for predicting no change"}}, "density_g_per_cm3": {"mean": 5.612, "standard_error": 0.052, "cells": 6}, "youngs_modulus_gpa": null, "refractive_index": {"mean": 5.096, "standard_error": 0.135, "cells": 6}, "tauc_gap_ev": {"mean": 0.319, "standard_error": 0.064, "cells": 6}, "mean_coordination": {"mean": 3.203, "standard_error": 0.017, "cells": 6}, "mean_bond_length_angstrom": {"mean": 2.665, "standard_error": 0.007, "cells": 6}, "formation_energy_ev_per_atom": {"mean": 0.104, "standard_error": 0.002, "cells": 6}, "reuss_lower_bound_on_youngs_modulus_gpa": null, "neighbours": {"Ge": {"Ge": {"number": 2.007, "median_distance_angstrom": 2.487}, "Sb": {"number": 0.844, "median_distance_angstrom": 2.699}, "Te": {"number": 1.019, "median_distance_angstrom": 2.662}}, "Sb": {"Ge": {"number": 1.52, "median_distance_angstrom": 2.699}, "Sb": {"number": 0.84, "median_distance_angstrom": 2.904}, "Te": {"number": 0.82, "median_distance_angstrom": 2.875}}, "Te": {"Ge": {"number": 1.528, "median_distance_angstrom": 2.662}, "Sb": {"number": 0.683, "median_distance_angstrom": 2.875}}}, "spectrum": {"note": "Near and below the gap it includes the defect states that so fast a quench leaves. There one cell's transition can dominate, and so coarse a mesh can exaggerate it. Points that those lowest transitions dominate are left out.", "photon_energy_ev": [0.8, 1.3, 1.8, 2.3, 2.8, 3.3], "epsilon_2": [11.608, 14.787, 17.734, 19.068, 19.293, 18.316]}, "each_cells_hse06_gap_between_levels_at_gamma_ev": [0.499, 0.435, 0.447, 0.552, 0.72, 0.444], "hse06_shift_of_the_spectrum_ev": 0.225, "each_cells_refractive_index": [5.108, 5.202, 5.588, 4.723, 4.761, 5.195], "notes_on_the_results": {"why_null": "Values of youngs_modulus_gpa and reuss_lower_bound_on_youngs_modulus_gpa that aren't known to be sound are left out.", "remarks": ["Cell 1 gave no response to a field. As VASP had left it, its gap in r²SCAN is under 0.25 eV, which is too narrow for a finite field.", "Cell 2 gave no response to a field. As VASP had left it, its gap in r²SCAN is under 0.25 eV, which is too narrow for a finite field.", "Cell 3 gave no response to a field. As VASP had left it, its gap in r²SCAN is under 0.25 eV, which is too narrow for a finite field.", "Cell 4 gave no response to a field. As VASP had left it, its gap in r²SCAN is under 0.25 eV on the spectrum's finer mesh, which is too narrow for a finite field, and its response is left out.", "HSE06's highest filled and lowest empty levels at Γ may be a defect's.", "HSE06's shift is how much further apart it puts the six levels on each side of the gap, on average, than r²SCAN does.", "Tauc's line is fitted to the cells' mean r²SCAN spectrum of independent electrons, raised by HSE06's shift, where α is 100,000 to 400,000 cm⁻¹.", "The cells that have a spectrum have a mean density of 5.612 g/cm³.", "These cells' mean spectrum absorbs at the index's wavelength (α is about 90,000 cm⁻¹), so that figure is the real part."]}, "run_times": ["melt and quench on a learned NEP in LAMMPS, and an anneal on PET-MAD-S 1.6, 6 runs (97 to 103 atoms): 783 to 1,374 s each on 4 vCPUs (AMD EPYC, Intel Xeon).", "r²SCAN+rVV10 relaxation in our DFT code, 6 runs (97 to 103 atoms): 83 to 186 s each on 8 vCPUs (AMD EPYC).", "r²SCAN optical spectrum and HSE06 levels in our DFT code, 6 runs (97 to 103 atoms): 94 to 158 s each on 16 vCPUs (AMD EPYC)."]}